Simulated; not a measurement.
{"formula": "MgCrV(PO4)2F2", "space_group": "P-1", "property": "magnetic ground state among collinear orders", "method": {"name": "r²SCAN+U (U = 1 eV on Cr and 1 eV on V)", "program": "dft", "known_error": "On oxides and halides with a U in our tests, it told rightly whether a magnet has a net moment or is an antiferromagnet in 158 of 184, missed measured ordered moments by 0.3 μB on average, and gave an order to 10 of 11 that really have none. Its competing phases and elements may have used one too. Put on one zero, their energies agreed within 0.13 meV per atom in nine of ten, but about one magnetic run in fifty ended in another state."}, "notes": ["The moments are spins alone, and a site's is that within a sphere whose radius is about 0.4 of its atom's shortest bond.", "In our tests on oxides, the gap in r²SCAN with a U missed measured ones by 0.5 eV on average, and was about as often too wide as too narrow."], "caution": "Some of these results are doubtful; see the notes after them.", "structure": {"cell": {"a": 5.087, "b": 5.384, "c": 7.277, "alpha": 110.87, "beta": 108.65, "gamma": 91.8}, "sites": [["Mg", "1a", 0, 0, 0], ["Cr", "1c", 0, 0.5, 0], ["V", "1f", 0.5, 0, 0.5], ["P", "2i", 0.3834, 0.6038, 0.7453], ["O", "2i", 0.1791, 0.6812, 0.8688], ["O", "2i", 0.3095, 0.3103, 0.0897], ["O", "2i", 0.3231, 0.3014, 0.6261], ["O", "2i", 0.3466, 0.769, 0.6112], ["F", "2i", 0.1443, 0.8538, 0.2311]], "relaxed_in": "r²SCAN+U (U = 1 eV on Cr and 1 eV on V)", "starting_structure": "a calculated one from the Materials Project"}, "values": {"magnetic_order": "antiferromagnetic", "kind_of_order_is_decided_in_this_method": true, "net_moment_μB_per_formula_unit": 0.0, "site_moments_μB": {"Cr": [2.45, -2.45], "V": [1.55, -1.55]}, "list_of_orders": [{"order": "the ground state's order (spins opposed in none of the Cr–V pairs at 3.69 Å, all of the Cr–Cr pairs at 5.09 Å and none of the Cr–V pairs at 5.33 Å)", "energy_meV_per_magnetic_atom": -0.7}, {"order": "parallel spins", "energy_meV_per_magnetic_atom": 0}, {"order": "spins opposed in none of the Cr–V pairs at 3.69 Å, all of the Cr–Cr pairs at 5.09 Å and all of the Cr–V pairs at 5.33 Å", "energy_meV_per_magnetic_atom": 0.8}, {"order": "spins opposed in all of the Cr–V pairs at 3.69 Å, all of the Cr–Cr pairs at 5.09 Å and none of the Cr–V pairs at 5.33 Å", "energy_meV_per_magnetic_atom": 2.0}, {"order": "Cr opposed to V (spins opposed in all of the Cr–V pairs at 3.69 Å, none of the Cr–Cr pairs at 5.09 Å and all of the Cr–V pairs at 5.33 Å)", "energy_meV_per_magnetic_atom": 4.8}]}, "ground_state": {"method": "r²SCAN+U", "program": "dft", "energy_above_hull_meV_per_atom": 39}, "notes_on_the_results": {"notes": ["By their coarse meshes of k-points, the list's energies can be several meV off.", "Spins are parallel out to 3.69 Å, and opposed in all of the Cr–Cr pairs at 5.09 Å and in all of the V–V pairs at 5.09 Å. The spins form alternating (1 0 −1) layers, 4.7 Å apart.", "This is the lowest state found from 14 collinear starts. The list's distances and energies, per Cr or V atom, are from rougher runs with fewer k-points, on the structure relaxed from parallel spins. With the full k-points, and relaxed only where that promised a gain, this state lies 0.7 meV per Cr or V atom below parallel spins. Relaxing this order promised next to no gain, so its structure is the one to which the parallel start relaxed. The list leaves out further states, from +1.2 up.", "The electrons with a U may settle in several states, and this is the lowest that a search found in this cell."]}}